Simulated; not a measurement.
{"formula": "MgHfPdAg", "space_group": "F-43m", "property": "plasma frequency and Fermi velocity", "method": {"name": "r²SCAN", "program": "The DFT code and BoltzTraP2 26.3.1", "known_error": "In our tests on 28 metals, its plasma frequencies missed the measured ones by 13% in the median and were mostly too high, most of all in the magnets Fe and FeSn, at 1.7 and 2.6 times the measured."}, "notes": ["BoltzTraP2 interpolated the bands from 256 irreducible k-points. The sums over the Fermi surface are at 300 K, without spin–orbit coupling. The plasma frequency is Drude's, unscreened. All electrons are taken to have one mean free path λ, which isn't calculated. Correlations that make electrons heavier are left out."], "structure": {"cell": {"a": 6.575}, "sites": [["Mg", "4a", 0, 0, 0], ["Hf", "4b", 0.5, 0.5, 0.5], ["Pd", "4c", 0.25, 0.25, 0.25], ["Ag", "4d", 0.75, 0.75, 0.75]], "relaxed_in": "r²SCAN", "starting_structure": "a calculated one from the Alexandria database"}, "values": {"plasma_frequency_eV": 5.32, "rms_fermi_velocity_1e5_m_per_s": 5.79, "resistivity_times_mean_free_path_1e-16_ohm_m2": 10.4}, "ground_state": {"method": "r²SCAN", "program": "dft", "energy_above_hull_meV_per_atom": 81, "magnetic_order": "none"}, "notes_on_the_results": {"notes": ["On their own k-mesh, these sums have 0.57 states per eV and atom at the Fermi level."]}, "run_times": {"this_property": ["r²SCAN single point with band energies, 5 runs (4 atoms, 9×9×9 k-mesh): from 5 s (bands at 45 k-points) to 33 s (bands at 320 k-points) on 4 vCPUs, summing to 73 s.", "BoltzTraP2, band interpolation and Boltzmann transport, 3 runs (4 atoms, 3 bands): from 9 s (45 irreducible k-points) to 9 s (256 irreducible k-points) on 4 vCPUs, summing to 27 s.", "Together these used 6.7 vCPU-minutes."]}}